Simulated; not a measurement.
{"formula": "MnTiVSe4", "space_group": "Cm", "property": "refractive index and optical absorption", "method": {"name": "r²SCAN by independent particles, moved to HSE06's gap, without excitons, local fields, phonons or spin–orbit coupling", "program": "dft", "known_error": "We have no test on magnets, and in our tests on 54 other crystals with direct gaps over 1.2 eV, it missed the refractive index measured below the gap by 3% on average."}, "notes": ["In a magnet one shift for all transitions is crude, and those within an ion's own shell, which colour many such crystals, are missing. Its magnetic order, with its orbitals, has less symmetry than the given structure, and so adds to any difference between polarisations. Domains, or warmth, would average that part out.", "HSE06 can open a false gap in a magnetic chalcogenide, pnictide or intermetallic compound of V, Cr, Fe, Co or Ni that is really a metal, or make a real gap far too wide: in one of our tests three times the measured one.", "The onsets share the error of HSE06's gap. In our tests on 44 magnetic insulators of 3d metals, HSE06 missed the measured gap, mostly an edge of absorption, by 0.7 eV on average, and was usually too wide.", "The remaining notes are on the crystal's structure and ground state.", "r²SCAN can choose the wrong magnetic order, or give one to a crystal that really has none."], "caution": "The crystal's structure or ground state is in some doubt; see the notes after the results.", "structure": {"cell": {"a": 13.708, "b": 3.642, "c": 6.355, "beta": 116}, "sites": [["Mn", "2a", 0, 0, 0], ["Ti", "2a", 0.259, 0, 0.294], ["V", "2a", 0.7516, 0, 0.7144], ["Se", "2a", 0.1247, 0, 0.4533], ["Se", "2a", 0.3674, 0, 0.0229], ["Se", "2a", 0.6435, 0, 0.9753], ["Se", "2a", 0.8863, 0, 0.5362]], "relaxed_in": "r²SCAN", "starting_structure": "a calculated one from the Open Quantum Materials Database"}, "values": {"refractive_index_at_long_wavelengths": 3.77, "electronic_permittivity": 14.2, "refractive_index_at_589_nm": 3.25, "refractive_index_at_589_nm_by_polarisation": {"at 3° from b": 2.96, "perpendicular to the ab plane": 3.36, "at 3° from a": 3.49}, "birefringence_at_long_wavelengths": 0.463, "birefringence_at_589_nm": 0.527, "abbe_number": null, "onset_of_direct_absorption_at_1_per_μm_eV": 1.04, "onset_above_band_gap_eV": 0.16, "onset_of_direct_absorption_at_10_per_μm_eV": 1.08, "direct_absorption_at_589_nm_per_μm": 39, "efficiency_of_an_ideal_solar_cell_0.5_μm_thick_by_direct_absorption_percent": 25.0}, "ground_state": {"method": "r²SCAN", "program": "dft", "energy_above_hull_meV_per_atom": 0, "magnetic_order": "antiferromagnetic"}, "notes_on_the_results": {"notes": ["Every transition is moved up by 0.50 eV, which makes the least direct gap 1.04 eV, as in HSE06. The band gap in HSE06 is 0.88 eV, and without phonons nothing is absorbed between the two.", "The transition across r²SCAN's least direct gap is weak: its Kane energy 2|p|²/m is 0.26 eV, as a mean over polarisations. No transition at that point up to 3.0 eV higher has a mean Kane energy of 1 eV. But absorption is strong just above that gap, so the transition across the least direct gap doesn't describe the edge.", "The polarisations' onsets lie close together: their spread, from where one reaches 1 per μm to where all do, is 0.02 eV.", "Up to 8 eV, the mean ε₂, smoothed, has peaks of 13 at 2.0 eV and 10 at 4.0 eV.", "Light of 589 nm lies above the direct gap, so the index there is the real part of a complex one, which we haven't tested and which can change fast with the wavelength. The mean index doesn't rise from 656 nm to 486, where it is 3.79 and 2.87, so it has no Abbe number.", "Sunlight (AM1.5G) offers 52.1 mA/cm² above the band gap of 0.88 eV, of which a film 500 nm thick on a mirror, with no reflection at its front, absorbs 46.1 by direct transitions. With only the radiative loss of a perfect absorber with that gap, a film's efficiency would be 25.0%.", "The remaining notes are on the crystal's structure and ground state.", "In its magnetic order, a distortion shifts atoms by up to 0.01 Å, which is averaged out in the structure that is given.", "Calculated moments can open a gap as narrow as this crystal's in one that is really a metal, as r²SCAN's do in TaSe₂, though a real gap may also be wider."]}, "run_times": {"this_property": ["HSE06 single point with band energies (14 atoms, 36 k-points, bands at 8 k-points, spin-polarised): 2.0 min on 16 vCPUs (AMD EPYC).", "PBEsol+U single point (14 atoms, 8 k-points, spin-polarised): 11 s on 4 vCPUs (AMD EPYC).", "HSE06 single point (14 atoms, 36 k-points, spin-polarised): 8.4 min on 16 vCPUs (AMD EPYC).", "r²SCAN single point with independent-particle optics, 2 runs (14 atoms, 384 k-points, spin-polarised): 3.5 min (1 k-point for the optics, 51 empty bands) and 38 min (85 empty bands) on 16 vCPUs (AMD EPYC).", "Together these used 14 vCPU-hours."]}}